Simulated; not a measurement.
{"formula": "Ta3Ru5B2", "space_group": "P4/mbm", "property": "surface energy and work function", "of": {"face": "(1 0 0)", "terminations": ["Ta, with Ru at 0.39 Å beneath it as cut", "B, with Ru at 0.47 Å beneath it as cut"]}, "method": {"name": "r²SCAN on a slab", "program": "dft", "known_error": "In our r²SCAN tests, work functions were 0.2 eV too low on average and up to 0.7 (37 faces of 16 crystals), and five elements' mean surface energies within 21% of measurement; compounds' are untested."}, "notes": ["The surface stress is rough: in our test on one face of a metal, it went from 0.8 to 1.9 N/m with the mesh and the thickness.", "The cut breaks 28.4 Ta–Ru (2.62 to 2.94 Å), 14.2 Ru–Ru (2.73 to 3.05 Å), 10.7 Ta–B (2.69 to 2.84 Å), 7.1 Ru–B (2.18 Å) and 7.1 Ta–Ta (3.46 Å) bonds per nm², for the two new faces together.", "The slab's two sides differ, so its energy and stress are their means, and any pair of numbers is in the order of the terminations.", "The slab is bare and stoichiometric. A learned potential (PET-OMat) chose its cut and starting positions, from which r²SCAN relaxed it, with its middle held. A reconstruction may have been missed, and no other thickness was tried.", "The values leave out spin–orbit coupling."], "structure": {"cell": {"a": 9.395, "c": 2.994}, "sites": [["Ta", "2a", 0, 0, 0], ["Ta", "4g", 0.1763, 0.6763, 0], ["Ru", "2c", 0, 0.5, 0.5], ["Ru", "8j", 0.0712, 0.2182, 0.5], ["B", "4g", 0.3787, 0.8787, 0]], "relaxed_in": "r²SCAN", "starting_structure": "a calculated one from the Materials Project", "slab": {"atoms": 40, "thickness_A": 18.8, "surface_cell": {"a": 2.99, "b": 9.4, "gamma": 90.0}}}, "values": {"mean_surface_energy_J_per_m2": 3.12, "work_function_eV": [4.74, 4.71], "mean_tensile_surface_stress_averaged_over_directions_N_per_m": 1.9, "outer_atoms_move_out_from_slab_middle_A": [{"Ta": -0.27}, {"B": -0.42}]}, "ground_state": {"method": "r²SCAN", "program": "dft", "energy_above_hull_meV_per_atom": 0, "magnetic_order": "none"}, "run_times": {"this_property": ["The learned potential PET-OMat, first guess at the structure, which DFT may not use (20 atoms): 11 s on 4 vCPUs (Intel Xeon).", "The learned potential PET-OMat, screening and relaxations of candidate slabs, 3 runs (at most 112 atoms): from 34 s (1 face) to 2.7 min (9 faces) on 16 vCPUs (AMD EPYC), summing to 4.5 min.", "r²SCAN relaxation in a fixed cell, 2 runs (cell with vacuum): 7 s (40 atoms, 52 k-points, 6 steps) and 9 s (60 atoms, 26 k-points, 7 steps) on one H100 GPU.", "r²SCAN relaxation in a fixed cell, 3 runs (cell with vacuum): from 75 s (80 atoms, 21 k-points, 6 steps) to 4.9 min (60 atoms, 26 k-points, 6 steps) on 16 vCPUs, summing to 7.4 min.", "r²SCAN single point (40 atoms, 114 k-points, cell with vacuum): 4.5 min on 4 vCPUs (Intel Xeon 6975P-C).", "r²SCAN single point, 4 runs: from 24 s (20 atoms, 950 k-points) to 2.8 min (60 atoms, 57 k-points, cell with vacuum) on 16 vCPUs, summing to 6.8 min.", "r²SCAN single point (80 atoms, 50 k-points, cell with vacuum): 7 s on one H100 GPU.", "r²SCAN single point, 3 runs: from 1.7 min (20 atoms, 798 k-points) to 4.3 min (40 atoms, 500 k-points) on 4 vCPUs (Intel Xeon), summing to 8.3 min.", "Together these used 5.9 vCPU-hours and 22 s of an H100.", "These runs were for 5 cuts of its faces together."]}}